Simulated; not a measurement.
{"formula": "Ti8Ta2Nb", "space_group": "C2/m", "property": "electric field gradients and quadrupole couplings", "method": {"name": "r²SCAN", "program": "dft", "known_error": "In our tests on 74 crystals, none a known magnet or with a U, 83 quadrupole couplings lay typically 10% from the measured ones, but small ones can be far off, and in four salts with nearly degenerate d orbitals Fe's Mössbauer splittings were mostly 1.6 to 3 times too large."}, "notes": ["The gradients are for atoms at rest. Vzz is the tensor's principal value of largest size. A coupling is the size of eQVzz/h, for the isotope's tabulated quadrupole moment Q (Stone, IAEA, INDC(NDS)-0833, 2021). A site's number counts its element's sites in the structure's order.", "Spin–orbit coupling is left out, which can move the gradients at and beside Ta. In our tests it moved some heavy elements' by next to nothing, and Bi's in Bi₂Se₃ by over half.", "The gradients are those of the magnetic state, whose order, uneven filling of the orbitals or slight distortion can give a site a gradient or an asymmetry that the structure's symmetry forbids. Where it makes a site's atoms differ, the largest is given. An NQR line leaves out the hyperfine field of that order, which would split it.", "The remaining notes are on the crystal's structure and ground state.", "r²SCAN can give a metal moments that are too large, or that the real one lacks, and can choose the wrong order."], "caution": "Some of these results are doubtful; see the notes after them.", "structure": {"cell": {"a": 14.134, "b": 4.651, "c": 6.878, "beta": 121.15}, "sites": [["Ti", "4i", 0.0983, 0, 0.7412], ["Ti", "4i", 0.1748, 0, 0.4472], ["Ti", "4i", 0.3521, 0, 0.8926], ["Ti", "4i", 0.4699, 0, 0.6664], ["Ta", "4i", 0.2832, 0, 0.2099], ["Nb", "2a", 0, 0, 0]], "relaxed_in": "r²SCAN", "starting_structure": "a calculated one from the Alexandria database"}, "values": {"sites": {"Ti1": {"Vzz_1e21_V_per_m2": 1.15, "asymmetry": 0.77, "isotope": "49Ti", "quadrupole_coupling_size_MHz": 6.85, "highest_NQR_line_MHz": 1.37}, "Ti2": {"Vzz_1e21_V_per_m2": -1.37, "asymmetry": 0.36, "isotope": "49Ti", "quadrupole_coupling_size_MHz": 8.18, "highest_NQR_line_MHz": 1.73}, "Ti3": {"Vzz_1e21_V_per_m2": -2.14, "asymmetry": 0.97, "isotope": "49Ti", "quadrupole_coupling_size_MHz": 12.8, "highest_NQR_line_MHz": 2.47}, "Ti4": {"Vzz_1e21_V_per_m2": 1.62, "asymmetry": 0.57, "isotope": "49Ti", "quadrupole_coupling_size_MHz": 9.66, "highest_NQR_line_MHz": 2.0}, "Ta": {"Vzz_1e21_V_per_m2": 7.59, "asymmetry": 0.39, "isotope": "181Ta", "quadrupole_coupling_size_MHz": 582, "highest_NQR_line_MHz": 123}, "Nb": {"Vzz_1e21_V_per_m2": -6.96, "asymmetry": 0.93, "Vzz_axis": "along b", "isotope": "93Nb", "quadrupole_coupling_size_MHz": 53.9, "highest_NQR_line_MHz": 8.32}}}, "ground_state": {"method": "r²SCAN", "program": "dft", "energy_above_hull_meV_per_atom": 92, "magnetic_order": "ferrimagnetic"}, "notes_on_the_results": {"notes": ["By Löwdin's projections, Nb's d orbitals hold 4.62 electrons, and dxy + dx²−y² − (dxz + dyz)/2 − dz² is −0.01, with z along the axis of Vzz. These counts move charge from anions to cations, so they compare only between sites with like neighbours, and to about 0.03 electron. A positive imbalance makes Vzz more positive, but uneven p orbitals, which aren't counted, often outweigh it.", "At Ti1, Ti2, Ti3, Ti4 and Ta, a coarser mesh of k-points may change the gradient by up to a quarter, or by 0.04 × 10²¹ V/m² where it is small.", "Where the asymmetry is near 1, Vzz's sign and axis say little."]}, "run_times": {"this_property": ["r²SCAN single point with electric field gradients, 2 runs (11 atoms, spin-polarised): 57 s (480 k-points) and 90 s (960 k-points) on 16 vCPUs (AMD EPYC).", "r²SCAN single point (11 atoms, 480 k-points, spin-polarised): 70 s on 16 vCPUs (AMD EPYC).", "Together these used 58 vCPU-minutes."]}}